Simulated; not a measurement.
{"formula": "Eu2Ge", "space_group": "Pnma", "property": "Mössbauer parameters", "of": {"nucleus": "151Eu"}, "method": {"name": "r²SCAN", "program": "dft", "known_error": "In our tests its isomer shifts missed 26 measured ones by 1.3 mm/s on average, of a range of 14."}, "notes": ["The parameters are for atoms at rest. Velocities are for the γ ray of 21.54 keV. The coupling is eQVzz, for the ground level's tabulated quadrupole moment Q of +903 mb (Stone, IAEA, INDC(NDS)-0833, 2021). A site's number counts its element's sites in the structure's order.", "The isomer shift is against EuF₃, from the density at the nucleus by a straight line that is fitted to the measured shifts of 26 sites. It spreads the shifts of Eu(II) about half as widely again as they are measured. For Eu(III) it has held only in oxides and a fluoride. Beside Cl and Br, r²SCAN left that ion partly divalent, and its shift 4 mm/s too low. We haven't compared this nucleus's calculated couplings with measured ones.", "Spin–orbit coupling is left out, which can move the gradients at and beside Eu. In our tests it moved some heavy elements' by next to nothing, and Bi's in Bi₂Se₃ by over half.", "The gradients are those of the magnetic state, whose order, uneven filling of the orbitals or slight distortion can give a site a gradient or an asymmetry that the structure's symmetry forbids.", "In a metal, Eu that is really trivalent or of intermediate valence can come out too nearly divalent, with a shift that is several mm/s too low.", "The remaining notes are on the crystal's structure and ground state.", "r²SCAN puts Eu's filled 4f levels too high, which narrows the gap of a compound of divalent Eu or closes it, and its volume can be 5% too small.", "r²SCAN can choose the wrong magnetic order in a metal."], "structure": {"cell": {"a": 7.693, "b": 4.928, "c": 9.433}, "sites": [["Eu", "4c", 0.0249, 0.25, 0.1787], ["Eu", "4c", 0.1522, 0.25, 0.5765], ["Ge", "4c", 0.2467, 0.25, 0.8922]], "relaxed_in": "r²SCAN", "starting_structure": "a measured one from the Crystallography Open Database"}, "values": {"sites": {"Eu1": {"isomer_shift_mm_per_s": -8.1, "quadrupole_coupling_mm_per_s": 7.02, "Vzz_1e21_V_per_m2": 5.58, "asymmetry": 0.28, "Vzz_axis": "towards a neighbouring Ge"}, "Eu2": {"isomer_shift_mm_per_s": -6.4, "quadrupole_coupling_mm_per_s": 8.83, "Vzz_1e21_V_per_m2": 7.03, "asymmetry": 0.57, "Vzz_axis": "at 69° to its shortest bond (to Ge)"}}, "mean_isomer_shift_mm_per_s": -7.3}, "ground_state": {"method": "r²SCAN", "program": "dft", "energy_above_hull_meV_per_atom": 0, "magnetic_order": "ferromagnetic"}, "notes_on_the_results": {"notes": ["No hyperfine field is given, since in our tests at Eu and Gd its contact part was 3 to 8 times the whole measured field."]}, "run_times": {"this_property": ["r²SCAN single point with electric field gradients, 2 runs (12 atoms, spin-polarised): 76 s (240 k-points) and 2.5 min (540 k-points) on 16 vCPUs (AMD EPYC)."]}}